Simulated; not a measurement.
{"formula": "Ag2MnAlSe4", "space_group": "I-4", "property": "surface energy and work function", "of": {"face": "(1 0 1)", "terminations": ["Se, with Mn at 0.50 Å beneath it as cut", "Ag, with Se at 0.70 Å beneath it as cut"]}, "method": {"name": "r²SCAN+rVV10 on a slab", "program": "dft", "known_error": "In our r²SCAN tests on four faces of Fe and Ni, work functions were 0.25 to 1.0 eV too low, and Fe's mean surface energy matched measurement; other magnets' are untested."}, "notes": ["The slab was started in the crystal's magnetic order, and no other was tried at the face.", "The surface stress is rough: in our test on one face of a metal, it went from 0.8 to 1.9 N/m with the mesh and the thickness.", "The moments are sizes, for each element's outermost atoms, however deep those lie. Each is within a sphere whose radius is about 0.4 of its atom's shortest bond, so a change in that bond at the face changes the value by that alone.", "The cut breaks 8.0 Ag–Se (2.61 to 2.62 Å) and 2.7 Mn–Se (2.47 Å) bonds per nm², for the two new faces together.", "The slab's two sides differ, so its energy and stress are their means, and any pair of numbers is in the order of the terminations.", "The slab is bare and stoichiometric. A learned potential (PET-OMat) chose its cut and starting positions, from which r²SCAN+rVV10 relaxed it, with its middle held. A reconstruction may have been missed, and no other thickness was tried.", "The remaining notes are on the crystal's structure and ground state.", "Without a U, r²SCAN+rVV10 can turn an insulating sulfide or selenide with moments into a metal, as r²SCAN did GaV₄S₈ in our tests, though most such metals had no gap in HSE06 either.", "r²SCAN+rVV10 can give a metal moments that are too large, or that the real one lacks, and can choose the wrong order."], "caution": "Some of these results are doubtful; see the notes after them.", "values": {"mean_surface_energy_J_per_m2": 0.53, "work_function_eV": [5.89, 5.65], "mean_tensile_surface_stress_averaged_over_directions_N_per_m": 0.1, "outer_atoms_move_out_from_slab_middle_A": [{"Se": -0.04}, {"Ag": -1.08}], "moment_within_spheres_of_topmost_atoms_μB": [{"Mn": 3.96}, {"Mn": 4.03}], "their_moment_within_spheres_in_the_crystal_μB": [{"Mn": 4.04}, {"Mn": 4.04}]}, "structure": {"cell": {"a": 5.897, "c": 11.292}, "sites": [["Ag", "2a", 0, 0, 0], ["Ag", "2c", 0, 0.5, 0.25], ["Mn", "2b", 0, 0, 0.5], ["Al", "2d", 0, 0.5, 0.75], ["Se", "8g", 0.2229, 0.2562, 0.6278]], "relaxed_in": "r²SCAN+rVV10", "starting_structure": "a calculated one from the Alexandria database", "slab": {"atoms": 16, "thickness_A": 10.5, "surface_cell": {"a": 5.9, "b": 7.02, "gamma": 114.8}}}, "ground_state": {"method": "r²SCAN+rVV10", "program": "dft", "energy_above_hull_meV_per_atom": 58, "magnetic_order": "ferromagnetic"}, "notes_on_the_results": {"notes": ["Relaxing forms new Ag–Ag bonds of 2.85 Å.", "It moves Ag atoms by up to 1.2 Å, so the values are of a face that has rearranged, and may no longer end as it was cut.", "Another cut of this face gives 0.56 J/m², as the mean of its two sides.", "The remaining notes are on the crystal's structure and ground state.", "The Mn ions lie on a symmetry axis and, by a rough count from the net moment, may have their d level partly filled. Uniform strains that split it led to no clearly lower state, but no run started from a Jahn–Teller distortion that alternates from ion to ion. So r²SCAN+rVV10 could have missed a gap that needs such a distortion, or an order of the orbitals or charges."]}, "run_times": {"this_property": ["The learned potential PET-OMat, first guess at the structure, which DFT may not use (8 atoms): 13 s on 4 vCPUs (Intel Xeon).", "The learned potential PET-OMat, screening and relaxations of candidate slabs, 3 runs (at most 96 atoms): from 49 s (1 face) to 6.0 min (14 faces) on 16 vCPUs (AMD EPYC), summing to 8.0 min.", "r²SCAN+rVV10 relaxation in a fixed cell, 5 runs (spin-polarised, cell with vacuum): from 86 s (24 atoms, 36 k-points, 6 steps) to 18 min (48 atoms, 18 k-points, 12 steps) on 16 vCPUs, summing to 26 min.", "r²SCAN+rVV10 single point, 10 runs (spin-polarised): from 46 s (16 atoms, 100 k-points, cell with vacuum) to 6.4 min (16 atoms, 520 k-points) on 16 vCPUs, summing to 28 min.", "Together these used 17 vCPU-hours.", "These runs were for 5 cuts of its faces together."]}}